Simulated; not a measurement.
{"molecule": "ZnEt(nBu)", "what": "The cross section and rate for the ionisation of butyl(ethyl)zinc by electrons, with its polarisability, in the gas", "formula": "C6H14Zn", "ligands": {"Et": "ethyl", "nBu": "butyl"}, "about": "Each species is calculated as one molecule in vacuum, in its lowest form found. Molecules are chosen to fill series, and some have never been made.", "series": ["The ions of ZnEtX, in the gas"], "method": {"structure": "The lowest form found of the neutral, a singlet, from starts that the learned potential OrbMol-v2 proposed. It was relaxed in ωB97X-D3(BJ), in PySCF.", "cross_section": "The binary-encounter-Bethe (BEB) model of Kim and Rudd (Phys. Rev. A 50, 3954), a formula with no fitted constant, on the binding and kinetic energies of Hartree–Fock orbitals from PySCF 2.15.1. Those are in def2-TZVP. The level with the largest share (100%) of the orbital that ωB97X-D3(BJ)'s ion lacks is moved to ωB97M-V's vertical ionisation energy, as is any that lies above that, and the others keep Hartree–Fock's energies, which are often too deep. The rates depend strongly on those levels, so they're rougher than the peak. It's the total over all the ions that a collision gives, but leaves out excitation followed by autoionisation. Orbitals of like energies are listed together. Atoms beyond Ne have that basis uncontracted, and SBKJC core potentials, after Huo and Kim (Chem. Phys. Lett. 319, 576). Ionisation from those cores is left out.", "on_G₀W₀'s_levels": "The same sum, on ωB97X-D3(BJ)'s orbitals in that basis, with their binding energies from PySCF's G₀W₀ (density-fitted, by analytic continuation), and with no level moved. Each estimates a band of the photoelectron spectrum, without spin–orbit coupling, though beyond about 20 eV a real band often breaks up into satellites. Levels that DFT puts deeper than 40 eV only keep DFT's energies, and are marked so. A level's make-up is Löwdin's, in the free atoms' orbitals.", "dipole_and_polarisability": "ωB97M-V without its VV10 term, in PySCF, with all electrons in x2c-TZVPPall and diffuse functions. The polarisability is the electronic part alone, from the dipole in small static fields."}, "checks_against_measurements": ["On 13 measured peak cross sections of main-group molecules (etchants, CO2 and halides of Si, Ga, Ge and Sn), BEB on Hartree–Fock's levels is off by a mean of 1.54 Å² (20.6%), and it misses the limits that were set beforehand (20% in values, 50% in their differences, and 85% of those with the right sign). Its mean signed error is -9.8%, and its largest is 3.71 Å². Its differences between related molecules are 38% off, and 10 of the 11 that are clearly not zero have the right sign. On those 13, BEB on G₀W₀'s levels is off by 22.7%, and misses the limits too. On 7 more (alcohols, oxides of nitrogen and C2H2), which are too few to judge, the two are off by 12.5% and 20.6%, or 16.1% and 19.5% with a rough value for SiMe4.", "The rates, and the cross sections away from the peak, aren't checked.", "On 240 measured photoelectron bands up to 20 eV, of 50 small closed-shell molecules with no metal (matched in order), G₀W₀ is off by a mean of 0.24 eV (1.6%) and at most 1.0 eV, which passes the limit of 3% that was set beforehand. On 58 measured first bands of closed shells, many with heavy atoms, G₀W₀ is off by a mean of 0.15 eV (1.3%) and at most 0.5 eV, which passes the limit of 3% that was set beforehand. Radicals' aren't checked.", "On 16 measured polarisabilities (of hydrides, halides, three metallocenes and OsO4), ωB97M-V is off by a mean of 0.31 Å³ (3.6%), which passes the limit of 6% that was set beforehand, as do its trends. It had no case like this one, so this counts as unchecked."], "vertical_ionisation_energy_eV": {"ωB97M-V": 8.6, "PBE0-D3(BJ)": 8.31, "r²SCAN-D4": 8.18, "B2GP-PLYP-D3(BJ)": 8.49}, "Hartree–Fock_orbitals_[binding_eV,kinetic_eV,electrons]": [[9.1, 32.6, 2, "moved to the ionisation energy"], [10.9, 32.6, 2], [12.4, 33.3, 4], [12.8, 29.6, 4], [13.3, 33.4, 2], [13.5, 29.7, 2], [14.8, 27.7, 2], [15.2, 29.5, 4], [15.7, 26.8, 4], [17.1, 23.9, 2], [20.2, 214.3, 2], [20.9, 251.1, 2], [21.0, 293.7, 6], [21.2, 115.8, 2], [22.2, 62.3, 2], [23.0, 51.1, 2], [26.2, 36.5, 2], [27.0, 35.7, 2], [28.9, 34.6, 2], [105.6, 151.2, 6], [157.8, 79.3, 2], [304.9, 435.9, 12]], "BEB_cross_section_Å²": {"10 eV": 0.265, "12 eV": 0.755, "15 eV": 2.51, "20 eV": 6.75, "30 eV": 12.9, "50 eV": 18.1, "70 eV": 19.2, "100 eV": 18.8, "200 eV": 15.2, "500 eV": 9.18, "1000 eV": 5.68}, "its_peak": {"eV": 76, "Å²": 19.3}, "BEB_rate_coefficient_for_Maxwellian_electrons_m³_per_s": {"kT = 2 eV": {"value": 4.9e-16, "with_the_methods'_highest_and_lowest_ionisation_energies": [4.9e-16, 5.9e-16]}, "kT = 3 eV": {"value": 3.8e-15, "with_the_methods'_highest_and_lowest_ionisation_energies": [3.8e-15, 4.2e-15]}, "kT = 5 eV": {"value": 2.4e-14, "with_the_methods'_highest_and_lowest_ionisation_energies": [2.4e-14, 2.6e-14]}, "kT = 10 eV": {"value": 1.3e-13, "with_the_methods'_highest_and_lowest_ionisation_energies": [1.3e-13, 1.3e-13]}}, "on_G₀W₀'s_levels": {"G₀W₀_levels_[binding_eV,kinetic_eV,electrons,make-up]": [[8.7, 33.8, 2, "80% C 2p"], [10.6, 37.4, 2, "51% C 2p, 29% Zn 4s"], [11.6, 35.3, 4, "66% C 2p, 32% H 1s"], [12.1, 32.6, 4, "55% C 2p, 42% H 1s"], [12.5, 38.0, 2, "75% C 2p"], [12.8, 32.4, 2, "59% C 2p, 37% H 1s"], [13.9, 33.4, 2, "62% C 2p, 32% H 1s"], [14.2, 42.0, 4, "66% C 2p, 24% H 1s"], [14.6, 37.5, 2, "65% C 2p, 27% H 1s"], [14.8, 31.3, 2, "64% C 2p, 30% H 1s"], [15.9, 56.1, 2, "59% C 2p, 25% H 1s"], [16.3, 250.3, 4, "82% Zn 3d"], [16.4, 293.0, 6, "96% Zn 3d"], [19.0, 35.3, 2, "34% H 1s, 33% C 2p"], [19.7, 40.1, 2, "39% C 2s, 35% H 1s"], [20.4, 39.8, 2, "43% C 2s, 32% H 1s"], [22.9, 36.7, 2, "55% C 2s, 26% H 1s"], [23.6, 35.8, 2, "61% C 2s, 30% H 1s"], [25.0, 35.2, 2, "65% C 2s, 24% H 1s"], [90.0, 150.6, 6, "100% Zn 3p", "DFT's"], [137.3, 78.8, 2, "99% Zn 3s", "DFT's"], [279.1, 435.5, 12, "99% C 1s", "DFT's"]], "BEB_cross_section_Å²": {"10 eV": 0.223, "12 eV": 0.791, "15 eV": 3.06, "20 eV": 7.69, "30 eV": 14.4, "50 eV": 19.9, "70 eV": 21.1, "100 eV": 20.7, "200 eV": 16.8, "500 eV": 10.2, "1000 eV": 6.31}, "its_peak": {"eV": 76, "Å²": 21.2}, "BEB_rate_coefficient_for_Maxwellian_electrons_m³_per_s": {"kT = 2 eV": 5.4e-16, "kT = 3 eV": 4.3e-15, "kT = 5 eV": 2.8e-14, "kT = 10 eV": 1.5e-13}, "agreement": "Its first level, at 8.75 eV, is 2% above ωB97M-V's vertical ionisation energy. Its peak is 10% above that on Hartree–Fock's levels, and its rate at kT = 3 eV is 14% above theirs."}, "in_ωB97M-V": {"dipole_moment_D": 0.24, "mean_polarisability_Å³": 15.2}, "atoms_in_ωB97X-D3(BJ)_Å": "Zn 0.000 0.000 0.000; C -0.498 -2.348 1.691; C -1.032 -0.942 1.367; H -0.500 -3.003 0.804; H -1.099 -2.856 2.466; H 0.541 -2.318 2.062; H -1.052 -0.328 2.286; H -2.085 -1.008 1.037; C 4.074 -1.644 -1.623; C 2.637 -1.137 -1.523; C 2.529 0.386 -1.404; C 1.078 0.891 -1.368; H 4.662 -1.344 -0.740; H 4.114 -2.743 -1.696; H 4.578 -1.231 -2.512; H 2.061 -1.471 -2.406; H 2.144 -1.608 -0.649; H 3.065 0.706 -0.492; H 3.081 0.842 -2.248; H 0.602 0.720 -2.352; H 1.056 1.985 -1.216", "run_times": ["ωB97X-D3(BJ) relaxations of a neutral species, with its vibrations, and its single points in four functionals and with spin–orbit coupling, and its ions at that structure, its Hartree–Fock orbitals and its dipole in small fields, in PySCF (21 atoms): 951 s on 8 vCPUs (AMD EPYC).", "ωB97X-D3(BJ) single points of a neutral and its cation, with the neutral's Hartree–Fock orbitals and G0W0 levels, in PySCF (21 atoms): 157 s on 8 vCPUs (AMD EPYC)."]}